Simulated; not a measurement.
{"title": "Diffusion of O through TiSi, as an interstitial", "series": ["Light impurities in TiSi, between the sites", "O in silicides, between the sites"], "method": "Plane-wave PAW DFT in VASP 6.6.1, in a neutral periodic cell of the ideal crystal, of fixed size, with no spin–orbit coupling. The supercells have no spin, though PBEsol tested the guest's main structures for a moment. The learned potentials PET-MAD-S 1.6 and PET-OMat-S 1.0 proposed structures and shaped the optimiser's steps, and give none of the values. r²SCAN relaxed them with quicker settings: a coarse 2×2×2 k-mesh, a smearing of 0.2 eV, a cutoff of 400 eV, and softer PAW datasets, some with fewer semicore shells. Those also gave the guest's force constants, by central differences with the host held still. Its final energies are single points at 500 eV, with the recommended or harder datasets, on a 5×5×5 mesh in the coarse mesh's density (Harris's energy), extrapolated from a smearing of 0.1 eV to none. For those each structure was given any symmetry that it had within 0.1 Å, and stretched to those datasets' lattice, which was relaxed at 800 eV. r²SCAN+rVV10, PBEsol and RPBE gave single points at those structures on the coarse mesh, stretched to each one's own lattice (for r²SCAN+rVV10 only to first order, by the pressure), and take r²SCAN's correction for the mesh and its force constants. Each relaxed its own gases and elements.", "search": "Between them the potentials found 19 forms and tried 130 paths. r²SCAN's runs on those that could matter numbered 26 for single points, 4 for relaxations and 3 for searches for saddles. Each new saddle that converged was followed down to its ends. Twenty random cases were searched again, harder and from another seed but with the same potentials. They gave no path that was over 0.02 eV (1%) lower. The guest may push out a host atom that stays near, but the crystal has no other defect. In a real film, grain boundaries are often much faster than the lattice.", "definitions": "A migration barrier is the highest saddle of the lowest path found on which the guest can travel without end in those directions, over its lowest form. Directions are on the conventional cell's three axes. The diffusivity is a lone interstitial's, from harmonic transition-state theory for each hop found, summed over the crystal's network of them. It counts only the guest's own vibrations, and leaves out the host's, tunnelling, recrossing, expansion, melting and changes of phase. The theory fails where a barrier is under a few kT, and an error of 0.1 eV is 0.75 decades at 400 °C. The activation energy and D₀ are those of the tangent to ln D against 1/kT. The permeability is the interstitials' steady flux times a film's thickness, with 1 bar of each named gas on one side and no guest on the other. It assumes a dilute solution, surfaces in equilibrium with the gases, and that no compound of the guest forms, so under a reactive gas it's only a coefficient, to be scaled down to the guest's real activity. A relaxation volume is the defect's swelling of the crystal at a fixed shape: the rise in the cell's pressure times its volume, over the bulk modulus for an even scaling of the perfect crystal. A free crystal's can differ much where the crystal is anisotropic or its atoms shift under pressure, and a small one even in sign. The strain energy is roughly what the even swelling would release, and hasn't been taken off.", "known_errors": "The main method was set against measurements of B, C, N or O in compounds: 1 of its activation energies was off by 8% (0.17 eV too high). That had too few cases for a verdict. Any other quantity here is unchecked. In tests, a still finer mesh moved barriers by up to 0.04 eV (3%) in eight cases, harder datasets at 600 eV by up to 0.01 eV (1%) in six, and a self-consistent density by as much in five. The fine mesh's own correction can be 0.2 eV (about 10%), so the path that the coarse one chose may not be quite the lowest. The cell's size wasn't tested. Relaxation volumes come from the coarse mesh, and were up to 12% off for five interstitials, and probably about 20% for copper's vacancy, though one doubtful test gave 50%. A hop that seemed to lie well under the highest had only one single point, which can miss its top.", "host": {"name": "TiSi", "structure": "FeB type", "space_group": "Pnma (62)", "r²SCAN lattice constants, Å": [6.513, 3.634, 4.994], "r²SCAN bulk modulus, under a uniform stretch with no relaxation, GPa": 155, "supercell": "96 sites, about 12 Å or more from their images", "formation energy, eV per atom": {"r²SCAN": -0.8, "r²SCAN+rVV10": -0.82, "PBEsol": -0.85, "RPBE": -0.74}, "r²SCAN mean Bader charges, e": {"Ti": 1.23, "Si": -1.23}}, "traps": "In r²SCAN, the Si vacancy binds this guest by 3.22 eV. In r²SCAN, the Ti vacancy binds this guest by 1.00 eV. With vacancies in equilibrium, r²SCAN has at most about 10^-3 of the guests as interstitials at 400 °C. So a measured diffusivity would be that much lower, unless the guest moves faster with vacancies, which wasn't calculated. Such traps lower the effective diffusivity, but not the steady permeation by interstitials.", "values": {"migration barrier along [0 1 0], eV": {"static": {"r²SCAN": 0.67, "r²SCAN+rVV10": 0.68, "PBEsol": 0.78, "RPBE": 0.62}, "with zero-point energies": {"r²SCAN": 0.65, "r²SCAN+rVV10": 0.67, "PBEsol": 0.79, "RPBE": 0.6}}, "migration barrier in all three dimensions, eV": {"static": {"r²SCAN": 1.32, "r²SCAN+rVV10": 1.34, "PBEsol": 1.38, "RPBE": 1.21}, "with zero-point energies": {"r²SCAN": 1.3, "r²SCAN+rVV10": 1.32, "PBEsol": 1.39, "RPBE": 1.19}}, "agreement": "r²SCAN, r²SCAN+rVV10, PBEsol and RPBE put the lowest static barrier from 0.62 to 0.78 eV, a spread of 24% of r²SCAN's value.", "diffusivity in the fastest direction": {"direction, in r²SCAN at 400 °C": "along [0 1 0]", "log₁₀ D, with D in m²/s": {"100 °C": {"r²SCAN": -15.5, "r²SCAN+rVV10": -15.8, "PBEsol": -17.2, "RPBE": -15.0}, "400 °C": {"r²SCAN": -11.5, "r²SCAN+rVV10": -11.7, "PBEsol": -12.5, "RPBE": -11.3}, "800 °C": {"r²SCAN": -9.7, "r²SCAN+rVV10": -9.9, "PBEsol": -10.4, "RPBE": -9.6}}, "activation energy at 400 °C, eV": {"r²SCAN": 0.65, "r²SCAN+rVV10": 0.67, "PBEsol": 0.77, "RPBE": 0.61}, "log₁₀ D₀ at 400 °C, with D₀ in m²/s": {"r²SCAN": -6.7, "r²SCAN+rVV10": -6.7, "PBEsol": -6.7, "RPBE": -6.8}}, "diffusivity in the slowest direction": {"direction, in r²SCAN at 400 °C": "along [0 0 1]", "log₁₀ D, with D in m²/s": {"100 °C": {"r²SCAN": -24.0, "r²SCAN+rVV10": -24.3, "PBEsol": -25.0, "RPBE": -22.6}, "400 °C": {"r²SCAN": -16.1, "r²SCAN+rVV10": -16.3, "PBEsol": -16.7, "RPBE": -15.4}, "800 °C": {"r²SCAN": -12.5, "r²SCAN+rVV10": -12.6, "PBEsol": -12.9, "RPBE": -12.1}}, "activation energy at 400 °C, eV": {"r²SCAN": 1.3, "r²SCAN+rVV10": 1.32, "PBEsol": 1.37, "RPBE": 1.2}, "log₁₀ D₀ at 400 °C, with D₀ in m²/s": {"r²SCAN": -6.3, "r²SCAN+rVV10": -6.4, "PBEsol": -6.4, "RPBE": -6.5}}, "log₁₀ of the permeability in the fastest direction, in atoms m⁻¹ s⁻¹": {"under O₂": {"100 °C": {"r²SCAN": 25.9, "r²SCAN+rVV10": 26.9, "PBEsol": 25.1, "RPBE": 20.0}, "400 °C": {"r²SCAN": 22.2, "r²SCAN+rVV10": 22.7, "PBEsol": 21.7, "RPBE": 18.9}, "800 °C": {"r²SCAN": 20.5, "r²SCAN+rVV10": 20.8, "PBEsol": 20.2, "RPBE": 18.4}}, "under H₂O and H₂": {"100 °C": {"r²SCAN": -2.4, "r²SCAN+rVV10": -1.4, "PBEsol": -5.2, "RPBE": -6.7}, "400 °C": {"r²SCAN": 7.6, "r²SCAN+rVV10": 8.2, "PBEsol": 6.0, "RPBE": 5.2}, "800 °C": {"r²SCAN": 12.4, "r²SCAN+rVV10": 12.8, "PBEsol": 11.4, "RPBE": 10.9}}}}, "the lowest form, in r²SCAN": {"form": "The guest lies 1.49 Å from the nearest site, which is one of Si.", "guest's nearest atoms' distances, Å": {"Si": [1.69], "Ti": [1.99, 2.0, 2.03]}, "guest's Bader charge, e": -1.56, "guest's Bader volume, Å³": 9.7, "quanta of the guest's vibrations, meV": [56, 67, 69], "relaxation volume, Å³": 10.1, "strain energy of the fixed cell, eV": 0.03, "atoms around the guest (x y z from it, Å)": "Si -0.36 1.25 1.07; Ti 0.61 1.12 -1.52; Ti -1.83 -0.78 -0.22; Ti 1.60 -0.73 1.03; Si -0.91 -0.72 2.49; Si -0.31 -2.56 0.96; Si -0.90 -0.73 -2.67; Si 2.45 -0.73 -1.57; Ti 0.58 -2.57 -1.49; Si 2.97 1.12 -0.11; Ti -1.76 2.98 -0.16; Ti 1.52 2.95 1.04"}, "the highest saddle for travel along [0 1 0], in r²SCAN": {"on a hop in which": "the guest moves 1.45 Å", "form": "The guest lies 1.24 Å from the nearest site, which is one of Si.", "guest's nearest atoms' distances, Å": {"Si": [1.63], "Ti": [1.91, 1.99]}, "guest's Bader charge, e": -1.55, "guest's Bader volume, Å³": 10.6, "quanta of the guest's vibrations across the path, meV": [67, 95], "relaxation volume, Å³": 11.4, "strain energy of the fixed cell, eV": 0.04, "atoms around the guest (x y z from it, Å)": "Si 0.15 0.56 1.52; Ti 1.12 0.45 -1.47; Ti -1.36 -1.46 -0.01; Ti -1.28 2.21 0.04; Ti 1.95 -1.38 1.22; Si -0.47 -1.41 -2.47; Si -0.48 -1.42 2.65; Si -3.14 0.42 0.13; Ti 1.99 2.31 1.28; Si -0.46 2.23 -2.42; Si 0.13 -3.20 1.15; Si 3.37 0.45 0.10; Ti -2.30 0.42 -2.50; Ti -2.27 0.44 2.56; Si 2.85 -1.41 -1.36"}, "the highest saddle for travel in all three dimensions, in r²SCAN": {"on a hop in which": "the guest moves 1.96 Å", "form": "The guest lies 1.2 Å from the nearest site, which is one of Si.", "guest's nearest atoms' distances, Å": {"Si": [1.63], "Ti": [1.91, 2.01]}, "guest's Bader charge, e": -1.58, "guest's Bader volume, Å³": 10.4, "quanta of the guest's vibrations across the path, meV": [60, 94], "relaxation volume, Å³": 11.9, "strain energy of the fixed cell, eV": 0.05, "atoms around the guest (x y z from it, Å)": "Si -1.22 0.43 0.99; Ti 0.08 0.34 -1.88; Ti 1.00 -1.54 0.82; Ti 0.88 2.05 0.78; Si 2.56 0.31 -0.37; Ti -2.36 -1.53 -0.42; Si 1.87 -1.53 -1.80; Si -1.49 -1.52 2.23; Ti -2.39 2.21 -0.39; Si 1.84 2.14 -1.78; Ti -0.08 0.33 3.36; Si -0.89 -3.29 0.72"}, "path": {"about": "These hops can be repeated without end, with any steps between forms that differ by under 0.35 Å, which are taken to have no barrier and aren't listed. Energies here are r²SCAN's with the quicker settings, which can be 0.1 eV or more off, over form A, which is the lowest. A form with no energy wasn't fully relaxed in DFT, and its shape may be a learned potential's.", "forms": {"A": {"energy, eV": 0.0, "form": "The guest lies 1.49 Å from the nearest site, which is one of Si.", "guest's nearest atoms' distances, Å": {"Si": [1.69], "Ti": [1.99, 2.0, 2.03]}}, "B": {"energy, eV": 0.08, "form": "The guest lies 1.91 Å from the nearest site, which is one of Ti.", "guest's nearest atoms' distances, Å": {"Ti": [1.98, 1.99, 2.06, 2.06], "Si": [2.45, 2.45]}}, "C": {"energy, eV": null, "form": "The guest lies 1.39 Å from the nearest site, which is one of Si.", "guest's nearest atoms' distances, Å": {"Si": [1.68], "Ti": [1.97, 2.05, 2.05]}}}, "hops": [{"from": "A", "to": "B", "top, eV": null, "note": "No saddle was shown to join these forms. The path is a learned potential's or a straight one, which DFT checked only by single points."}, {"from": "B", "to": "A", "top, eV": null, "note": "No saddle was shown to join these forms. The path is a learned potential's or a straight one, which DFT checked only by single points."}, {"from": "A", "to": "C", "in which": "the guest moves 1.45 Å", "top, eV": 0.67}, {"from": "C", "to": "A", "in which": "the guest moves 1.45 Å", "top, eV": 0.67}]}, "run_times": ["a perfect crystal, relaxed in r²SCAN in VASP, 4 runs (2 to 8 atoms): 74 to 1,187 s each on 32 vCPUs (AMD EPYC, Intel Xeon).", "a perfect crystal, relaxed in PBEsol in VASP, 3 runs (2 to 8 atoms): 35 to 664 s each on 32 vCPUs (AMD EPYC).", "a perfect crystal, relaxed in RPBE in VASP, 3 runs (2 to 8 atoms): 33 to 858 s each on 32 vCPUs (AMD EPYC, Intel Xeon).", "a perfect crystal, relaxed in r²SCAN+rVV10 in VASP, 3 runs (2 to 8 atoms): 77 to 810 s each on 32 vCPUs (AMD EPYC, Intel Xeon).", "a reference gas, relaxed in r²SCAN in VASP, with its vibrations, 3 runs (2 to 3 atoms): 197 to 478 s each on 16 vCPUs (AMD EPYC).", "a reference gas, relaxed in PBEsol in VASP, with its vibrations, 3 runs (2 to 3 atoms): 195 to 297 s each on 16 vCPUs (AMD EPYC, Intel Xeon).", "a reference gas, relaxed in RPBE in VASP, with its vibrations, 3 runs (2 to 3 atoms): 90 to 297 s each on 16 vCPUs (AMD EPYC, Intel Xeon).", "a reference gas, relaxed in r²SCAN+rVV10 in VASP, with its vibrations, 3 runs (2 to 3 atoms): 550 to 1,077 s each on 16 vCPUs (AMD EPYC).", "single points in r²SCAN and r²SCAN+rVV10 in VASP, with Bader charges by critic2, and r²SCAN's levels on the fine mesh, 5 runs (96 to 97 atoms): 2,287 to 8,106 s each on 32 vCPUs (AMD EPYC, Intel Xeon).", "a PBEsol single point in VASP, on the coarse mesh, 5 runs (96 to 97 atoms): 508 to 729 s each on 16 vCPUs (AMD EPYC, Intel Xeon).", "a RPBE single point in VASP, on the coarse mesh, 5 runs (96 to 97 atoms): 429 to 660 s each on 16 vCPUs (AMD EPYC).", "a search for forms and paths with the learned potential PET-MAD-S 1.6, which only proposes structures (97 atoms): 1,415 s on 8 vCPUs (AMD EPYC).", "a search for forms and paths with the learned potential PET-OMat-S 1.0, which only proposes structures (97 atoms): 638 s on 8 vCPUs (AMD EPYC).", "the choice of the next runs, with any further paths from the learned potential PET-MAD-S 1.6, 5 runs: 2 to 3 s each on 4 vCPUs (AMD EPYC, Intel Xeon).", "a r²SCAN single point in VASP, to screen a proposed structure, 26 runs (97 atoms): 367 to 1,311 s each on 16 vCPUs (AMD EPYC, Intel Xeon).", "a r²SCAN relaxation in VASP, with the guest's force constants, 4 runs (97 atoms): 1,484 to 3,432 s each on 32 vCPUs (AMD EPYC, Intel Xeon).", "a r²SCAN search for a saddle in VASP, with the guest's force constants and a descent to its ends, 3 runs (97 atoms): 2,876 to 8,048 s each on 32 vCPUs (AMD EPYC, Intel Xeon).", "PBEsol single points in VASP, with and without spin, 2 runs (97 atoms): 972 to 1,787 s each on 16 vCPUs (AMD EPYC)."]}